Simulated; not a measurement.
{"formula": "ZnBe3Se4", "space_group": "P-43m", "property": "refractive index and optical absorption", "method": {"name": "r²SCAN by independent particles, moved to HSE06's gap, without excitons, local fields, phonons or spin–orbit coupling", "program": "dft", "known_error": "In our tests on 54 crystals with direct gaps over 1.2 eV, it missed the refractive index measured below the gap by 3% on average, while Abbe numbers were about a quarter too high, and absorption near the edge was often only half the measured."}, "notes": ["The onsets share the error of HSE06's gap. In our tests on 150 semiconductors to which it gave 1 to 4 eV, HSE06 missed the measured gap by 0.3 eV on average, and was up to about 1 eV too narrow in ionic ones.", "The remaining notes are on the crystal's structure and ground state.", "The gap in r²SCAN is typically 20 to 30% too narrow, by our tests."], "caution": "Some of these results are doubtful; see the notes after them.", "values": {"refractive_index_at_long_wavelengths": 2.39, "electronic_permittivity": 5.7, "refractive_index_at_589_nm": 2.48, "abbe_number": 21, "onset_of_direct_absorption_at_1_per_μm_eV": 3.99, "onset_above_band_gap_eV": 0.43, "onset_of_direct_absorption_at_10_per_μm_eV": 4.88, "direct_absorption_at_589_nm_per_μm": 0, "efficiency_of_an_ideal_solar_cell_0.5_μm_thick_by_direct_absorption_percent": 0.2}, "structure": {"cell": {"a": 5.294}, "sites": [["Zn", "1a", 0, 0, 0], ["Be", "3c", 0, 0.5, 0.5], ["Se", "4e", 0.2618, 0.2618, 0.2618]], "relaxed_in": "r²SCAN", "starting_structure": "a calculated one, made by putting other elements into a structure from the Materials Project or the Crystallography Open Database and relaxing it with the learned potential PET-OMat"}, "ground_state": {"method": "r²SCAN", "program": "dft", "energy_above_hull_meV_per_atom": 25, "magnetic_order": "none"}, "notes_on_the_results": {"notes": ["Every transition is moved up by 0.39 eV, which makes the least direct gap 3.56 eV, as in HSE06. That is also its band gap.", "The transition across r²SCAN's least direct gap, at Γ, is forbidden or nearly so: its Kane energy 2|p|²/m is under 0.01 eV. The first transition at that point whose mean Kane energy is 1 eV or more lies 0.41 eV higher.", "Direct absorption that is under 1 per μm, but can still matter in a thick piece, begins at the least direct gap of 3.56 eV.", "Up to 11 eV, the mean ε₂, smoothed, has a peak of 18 at 6.7 eV.", "Spin–orbit coupling, which is left out, narrows the least direct gap by 0.15 eV, and may move the onsets by as much."]}, "run_times": {"this_property": ["HSE06 single point (8 atoms, 32 k-points): 11 s on 16 vCPUs (AMD EPYC).", "r²SCAN single point with independent-particle optics, 2 runs (8 atoms, 108 k-points): 8 s (1 k-point for the optics, 15 empty bands) and 31 s (30 empty bands) on 4 vCPUs.", "Together these used 5.5 vCPU-minutes."]}}